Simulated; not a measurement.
{"formula": "Cs2AgMoCl6", "space_group": "R-3m", "property": "relaxed structure and formation energy", "method": {"name": "r²SCAN+U+rVV10 (U = 2.7 eV on Mo)", "program": "dft", "known_error": "On oxides and halides with a U in our tests, it missed measured formation enthalpies by 0.03 eV per atom and volumes by 2% on average. Its competing phases and elements may have used any of our builds. Put on one zero, their energies agreed within 0.13 meV per atom in nine of ten, but about one magnetic run in fifty ended in another state."}, "notes": ["A learned potential took the relaxation's first steps, and DFT finished it. No distortion of lower symmetry was looked for, except any that an order of spins or orbitals brings, so the crystal may be unstable against one.", "The hull is built from a list of measured and predicted phases of these elements, in the same method. Most of those were relaxed by a learned potential and then loosely by DFT, which in a few left the potential's cell as it was.", "The energies of the metals with a U, and of O₂, F₂ and Cl₂, each have a shift that is fitted to measured formation enthalpies.", "A label such as Cs1 counts that element's sites, in the structure's order.", "The formation energy is relative to bcc Cs, fcc Ag, Mo's fitted energy and Cl₂'s fitted energy.", "Its gap is called direct or indirect in the zone of the magnetic cell, which is twice as large as the crystal's primitive cell and folds its bands.", "r²SCAN+U+rVV10 can choose the wrong magnetic order, or give one to a crystal that really has none."], "caution": "Some of these results are doubtful; see the notes after them.", "values": {"formation_energy_eV_per_atom": -1.649, "energy_above_hull_meV_per_atom": 0, "band_gap_eV": 2.98, "gap_is_direct": false, "least_direct_gap_eV": 3.0, "density_g_per_cm3": 4.02, "volume_Å3_per_atom": 28.22, "magnetic_order": "antiferromagnetic", "kind_of_order_is_decided_in_this_method": true, "net_moment_μB_per_formula_unit": 0.0, "dimensions_of_bonding": 3, "is_polar": false, "nearest_neighbours_Å": {"Mo–Cl": 2.47, "Ag–Cl": 2.64, "Cs–Cl": 3.65}, "neighbours": {"Cs1": "12 Cl (6 at 3.65, 3 at 3.67 and 3 at 3.73 Å) [CsCl₁₂ anticuboctahedron]", "Cs2": "12 Cl (6 at 3.65, 3 at 3.74 and 3 at 3.80 Å) [CsCl₁₂ cuboctahedron]", "Ag": "6 Cl (3 at 2.64 and 3 at 2.74 Å) and 1 Mo at 3.23 Å [AgCl₆ octahedron, angles 81 to 93°]", "Mo1": "6 Cl at 2.47 Å [MoCl₆ octahedron]", "Mo2": "6 Cl at 2.49 Å and 2 Ag at 3.23 Å [MoCl₆ octahedron]", "Cl1 and Cl2": "1 Mo at 2.47 to 2.49 Å, 1 Ag at 2.64 to 2.74 Å (Mo–Cl–Ag 76 to 178°) and 4 Cs at 3.65 to 3.80 Å"}, "lowest_mixture_of_other_formulas": [{"formula": "Cs3Mo2Cl9", "space_group": "P6_3/mmc", "share_of_atoms": 0.7, "formation_energy_eV_per_atom": -1.822, "structure_is_from": "the Materials Project"}, {"formula": "CsAgCl2", "space_group": "Cmcm", "share_of_atoms": 0.2, "formation_energy_eV_per_atom": -1.462, "structure_is_from": "the Materials Project"}, {"formula": "AgCl", "space_group": "Fm-3m", "share_of_atoms": 0.1, "formation_energy_eV_per_atom": -0.617, "structure_is_from": "the Materials Project"}], "energy_above_that_mixture_meV_per_atom": -19}, "structure": {"cell": {"a": 7.293, "c": 36.751}, "sites": [["Cs", "6c", 0, 0, 0.1245], ["Cs", "6c", 0, 0, 0.2901], ["Ag", "6c", 0, 0, 0.4122], ["Mo", "3a", 0, 0, 0], ["Mo", "3b", 0, 0, 0.5], ["Cl", "18h", 0.1592, 0.8408, 0.039], ["Cl", "18h", 0.1621, 0.8379, 0.4615]], "relaxed_in": "r²SCAN+U+rVV10 (U = 2.7 eV on Mo)", "before_relaxation": {"source": "a calculated one from the Alexandria database", "space_group": "R-3m", "cell": {"a": 7.475, "c": 37.523}, "sites": [["Cs", "6c", 0, 0, 0.1251], ["Cs", "6c", 0, 0, 0.2915], ["Ag", "6c", 0, 0, 0.4109], ["Mo", "3a", 0, 0, 0], ["Mo", "3b", 0, 0, 0.5], ["Cl", "18h", 0.1558, 0.8442, 0.0383], ["Cl", "18h", 0.1564, 0.8436, 0.4619]]}}, "notes_on_the_results": {"notes": ["Through its 6 Cl, Ag shares a face with 1 Mo, and corners with 3 Mo. Through its 6 Cl, Mo1 shares corners with 6 Ag. Through its 6 Cl, Mo2 shares faces with 2 Ag. That count leaves out Cs.", "Another structure of this formula, one from the Materials Project in space group Fm-3m, lies 2 meV per atom below the crystal, which counts as a tie, and its volume is about 2% smaller.", "The spins lie 7.3 Å or more apart and hardly couple, so they would be paramagnetic at all but the lowest temperatures.", "Occupations of the d shells' natural orbitals, out of 1 for each spin, with U = 2.7 eV on Mo: Mo1, majority 0.99 × 3, 0.36 × 2 and minority 0.28 × 2, 0.10 × 3; Mo2, majority 0.99 × 3, 0.35 × 2 and minority 0.28 × 2, 0.11, 0.10 × 2.", "The gap in r²SCAN+U+rVV10 may be too narrow, but a U on Mo or W can also open a gap in a crystal that is really a metal."]}, "run_times": {"relaxation_and_ground_state": ["The learned potential PET-MAD, first guess at the structure, which DFT may not use (20 atoms): 8 s on 4 vCPUs (AMD EPYC).", "r²SCAN+U+rVV10 single point, 3 runs (20 atoms, 25 k-points, spin-polarised): from 8 s (light settings) to 39 s on 4 vCPUs, summing to 56 s.", "r²SCAN+U+rVV10 single point, 11 runs (spin-polarised): from 10 s (20 atoms, 36 k-points, light settings) to 86 s (40 atoms, 16 k-points, light settings) on 16 vCPUs (Intel Xeon), summing to 5.6 min.", "r²SCAN+U+rVV10 relaxation (20 atoms, 25 k-points, spin-polarised, 5 steps): 16 s on 16 vCPUs (Intel Xeon).", "r²SCAN+U+rVV10 single point (20 atoms, 25 k-points, light settings): 17 s on 4 vCPUs (AMD EPYC).", "r²SCAN+U+rVV10 single point with band energies, 3 runs (40 atoms, 50 k-points, spin-polarised): from 62 s (bands at 11 k-points) to 1.9 min (bands at 57 k-points) on 16 vCPUs (Intel Xeon), summing to 4.4 min.", "Together these used 2.8 vCPU-hours."]}}